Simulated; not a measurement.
{"formula": "K2S", "space_group": "Fm-3m", "property": "an insulator's optical gap, which is its quasiparticle gap less the exciton's binding", "method": {"name": "G₀W₀ with the Bethe–Salpeter equation, starting from the crystal as relaxed in r²SCAN+rVV10", "program": "dft", "as_run": ["Optical gap by G₀W₀ and the Bethe–Salpeter equation, in the DFT code, from r²SCAN's states on its structure from r²SCAN+rVV10. Spin–orbit coupling, phonons and the ions' screening are left out."], "by_quantity": ["optical gap: G₀W₀ and the Bethe–Salpeter equation, for the lowest exciton, which may be dark or indirect; estimated for the indirect exciton, with the direct one at 3.86 eV"], "in_general": "The lowest singlet exciton's binding energy is taken off G₀W₀'s gap from r²SCAN, which copper can make 1 eV too low. Spin–orbit coupling, phonons and the ions' screening are left out. The result missed 45 measured optical gaps above 3 eV by 0.4 eV on average, against HSE06's 0.8. It was 0.3 eV too high in d⁰ and f⁰ oxides under 5 eV, probably partly because our basis is incomplete, and averaged 0.3 too low above 5 eV. The DFT code calculates the quasiparticle levels and solves the equation. Our own scripts extrapolate both in k-points and basis, subtract the binding from the gap, and use the Wannier–Mott formula for an exciton that is too wide.", "caveats": ["No parameter was fitted to measurement, but r²SCAN is G₀W₀'s usual start here because it came nearest to measured gaps in tests, which may have included this crystal."]}, "notes": ["Optical gap by G₀W₀ and the Bethe–Salpeter equation, in the DFT code, from r²SCAN's states on its structure from r²SCAN+rVV10. Spin–orbit coupling, phonons and the ions' screening are left out."], "structure": {"cell": {"a": 7.358}, "sites": [["K", "8c", 0.25, 0.25, 0.25], ["S", "4a", 0, 0, 0]], "relaxed_in": "r²SCAN+rVV10", "starting_structure": "a measured one from the Crystallography Open Database"}, "values": {"optical_gap_by_G₀W₀_and_the_Bethe–Salpeter_equation_in_eV": "3.7 (estimated for the indirect exciton, with the direct one at 3.86 eV)", "energy_of_the_lowest_direct_exciton_by_G₀W₀_and_the_Bethe–Salpeter_equation_in_eV": 3.86, "excess_of_the_least_direct_gap_over_the_band_gap_by_G₀W₀_before_the_exciton_in_eV": 0.16, "binding_energy_of_the_exciton_that_the_optical_gap_counts_in_eV": 0.67, "band_gap_by_G₀W₀_before_the_exciton_in_eV": 4.37, "is_found_to_have_a_dark_or_weak_lowest_exciton_with_no_bright_line_within_0.4_eV_(counted_as_no_if_its_brightness_isn't_calculated)": false}, "notes_on_the_results": {"notes": ["Band gap by G₀W₀: 4.37 eV, indirect, from X to Γ. The least direct gap is 4.53 eV, at Γ.", "On r²SCAN's bands, all moved by one shift, the equation binds the lowest singlet exciton by 0.70 eV below the least direct gap, with an electronic permittivity of 2.62 in the random-phase approximation, after numerical corrections to the 0.73 and 0.67 eV that meshes of 125 and 343 k-points give. On G₀W₀'s own levels, by a run on a coarse mesh, that becomes 0.67 eV.", "The lowest singlet (3 states alike) is bright.", "Optical gap: 3.70 eV, with a numerical error of about 0.07 eV. That is an estimate of the indirect exciton's energy. Only the direct exciton is calculated, which lies at 3.86 eV, and the indirect one is taken to be bound as strongly. A compact exciton gains less from an indirect gap, so the real edge may lie somewhat higher. Light makes an indirect exciton only with a phonon, so absorption begins weakly."], "on_the_method": {"caveats": ["Optical gap: 3.70 eV, with a numerical error of about 0.07 eV. That is an estimate of the indirect exciton's energy."], "uncertainty_of_the_calculation": {"optical gap": "0.07 eV"}}}, "run_times": {"this_calculation": ["G₀W₀@r²SCAN quasiparticle energies with their ground state, 6 runs (3 atoms): from 3 s (2×2×2 k-mesh, 238 bands, 100 eV screening cutoff) to 4.0 min (2×2×2 k-mesh, 1,821 bands, 400 eV screening cutoff) on 4 vCPUs (AMD EPYC), summing to 5.3 min.", "r²SCAN+rVV10 single point with band energies (3 atoms, 5×5×5 k-mesh, bands at 3 k-points): 2 s on 4 vCPUs (AMD EPYC).", "r²SCAN single point, 2 runs (3 atoms): 1 s (5×5×5 k-mesh) and 1 s (7×7×7 k-mesh) on 4 vCPUs.", "r²SCAN single point with band energies, 4 runs (3 atoms): from 1 s (5×5×5 k-mesh, bands at 30 k-points) to 3 s (7×7×7 k-mesh, bands at 53 k-points) on 4 vCPUs, summing to 7 s.", "r²SCAN DFPT permittivity and Born charges with their ground state (3 atoms, 5×5×5 k-mesh, 6×6×6 k-mesh for the field's response in a reduced basis, 10×10×10 k-mesh for the sum of the electric susceptibility): 11 s on 4 vCPUs (AMD EPYC 9R45).", "BSE@r²SCAN singlet and triplet excitons with their ground state and RPA screening, 5 runs (3 atoms): from 3 s (4×4×4 k-mesh, 3 valence and 1 conduction band, 80 empty bands in the screening, 50 eV screening cutoff) to 18 s (4×4×4 k-mesh, 4 valence and 15 conduction bands, 261 empty bands in the screening, 110 eV screening cutoff) on 16 vCPUs, summing to 47 s.", "BSE@G₀W₀@r²SCAN singlet exciton with its quasiparticle energies and ground state (3 atoms, 5×5×5 k-mesh, 3 valence and 1 conduction band, 226 empty bands in the screening, 100 eV screening cutoff): 11 s on 16 vCPUs (AMD EPYC).", "Together these used 38 vCPU-minutes."]}}